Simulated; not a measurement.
{"formula": "Pt2As", "space_group": "P6_3/mmc", "property": "orbital make-up of the electronic states", "method": {"name": "r²SCAN, with Löwdin's projections of the states", "program": "our DFT code", "known_error": "In our tests on 61 crystals, our DFT code and VASP agreed within 0.05 eV on a centre and 1 point on a share nine times in ten, but another choice of orbitals often changes a share by 10 to 60% of itself, and typically moves a centre by 0.1 eV, or by 0.3 for an early metal's d and 0.7 for a metal's p."}, "notes": ["Our DFT code projects the states on free atoms' orbitals, made orthogonal by Löwdin's method, and our own script averages over energy, so counts and shares are approximate.", "A shell's centre is the mean energy of the middle 80% of its filled states, over all its element's atoms, and its marks are the means around their 10% and 90% points. Its count includes its share of the bonds, so a formally empty shell has one too.", "Energies are from the Fermi level, and states are counted down to −12 eV, or −17 for As 4s and As 4p. A shell may have gaps between its marks, so its centre is a mean and needn't be a level. Weight in a distant band can pull a mark far out, and the centre too.", "Densities of states are of both spins, and are converged to about 5%, except beside narrow peaks and in dips. Those at the Fermi level are averaged over about 0.1 eV, so beside a steep edge they take in its tail.", "The rest of the states lies in shells that aren't named, such as most elements' outer s, or in no orbital, as between the atoms. Most metals' empty p shells aren't projected on, so their neighbours' counts and shares take in part of that weight.", "These states are calculated without spin–orbit coupling, which would split Pt 5d."], "structure": {"cell": {"a": 3.608, "c": 9.078}, "sites": [["Pt", "4f", "1/3", "2/3", 0.0978], ["As", "2b", 0, 0, 0.25]], "relaxed_in": "r²SCAN", "starting_structure": "a calculated one from the Alexandria database"}, "values": {"filled_shells": {"Pt 5d": {"electrons_per_atom": 8.8, "centre_eV": -3.22, "lower_mark_eV": -5.7, "upper_mark_eV": -1.2}, "As 4s": {"electrons_per_atom": 1.7, "centre_eV": -11.89, "lower_mark_eV": -13.3, "upper_mark_eV": -3.8}, "As 4p": {"electrons_per_atom": 3.3, "centre_eV": -4.89, "lower_mark_eV": -7.2, "upper_mark_eV": -0.9}}, "states_at_the_fermi_level_per_eV_per_atom": 0.31, "mean_states_per_eV_per_atom_in_ranges_from_the_fermi_level": {"−1.5 to 0 eV": 0.75, "−0.3 to 0 eV": 0.36, "0 to 0.3 eV": 0.26, "0 to 1.5 eV": 0.34}, "shares_at_the_fermi_level_percent": {"Pt 5d": 40, "As 4p": 38, "As 4s": 5, "the rest": 16}, "states_at_the_fermi_level_per_eV_per_atom_of_its_element": {"Pt 5d": 0.19, "As 4s": 0.048, "As 4p": 0.36}}, "ground_state": {"method": "r²SCAN", "program": "our DFT code", "energy_above_hull_meV_per_atom": 29, "magnetic_order": "none"}, "notes_on_the_results": {"notes": ["Within 1.5 eV of the Fermi level the density of states, per eV and atom and averaged over about 0.1 eV, is highest (1.22) at the lower end of that range. Within 1.5 eV of the Fermi level it is lowest (0.25) at +0.20 eV."]}, "run_times": {"this_property": ["Our DFT code, r²SCAN single point with density of states (6 atoms, 484 k-points, 3,528-point k-mesh for the density of states): 30 s on 4 vCPUs (AMD EPYC)."]}}